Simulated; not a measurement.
{"formula": "Pd8GeTe2", "space_group": "C2/m", "property": "electric field gradients and quadrupole couplings", "method": {"name": "r²SCAN", "program": "our DFT code", "known_error": "In our tests on 74 crystals, 83 quadrupole couplings of various elements lay typically 10% from the measured ones, and within 25% four times in five, though small ones can be far off."}, "notes": ["The gradients are for atoms at rest. Vzz is the tensor's principal value of largest size. A coupling is the size of eQVzz/h, for the isotope's tabulated quadrupole moment Q (Stone, IAEA, INDC(NDS)-0833, 2021). A site's number counts its element's sites in the structure's order.", "Spin–orbit coupling is left out, which can move the gradients at and beside Te. In our tests it moved some heavy elements' by next to nothing, and Bi's in Bi₂Se₃ by over half."], "caution": "Some of these results are doubtful; see the notes after them.", "structure": {"cell": {"a": 14.35, "b": 4.254, "c": 6.597, "beta": 114.03}, "sites": [["Pd", "4i", 0.0825, 0, 0.4244], ["Pd", "4i", 0.1683, 0, 0.9436], ["Pd", "4i", 0.3131, 0, 0.7206], ["Pd", "4i", 0.4697, 0, 0.1744], ["Ge", "2a", 0, 0, 0], ["Te", "4i", 0.3275, 0, 0.3318]], "relaxed_in": "r²SCAN", "starting_structure": "a calculated one from the Alexandria database"}, "values": {"sites": {"Pd1": {"Vzz_1e21_V_per_m2": -5.01, "asymmetry": 0.93, "isotope": "105Pd", "quadrupole_coupling_size_MHz": 79.9, "highest_NQR_line_MHz": 21.4}, "Pd2": {"Vzz_1e21_V_per_m2": 2.84, "asymmetry": 0.0, "isotope": "105Pd", "quadrupole_coupling_size_MHz": 45.4, "highest_NQR_line_MHz": 13.6}, "Pd3": {"Vzz_1e21_V_per_m2": -1.43, "asymmetry": 0.47, "isotope": "105Pd", "quadrupole_coupling_size_MHz": 22.8, "highest_NQR_line_MHz": 6.59}, "Pd4": {"Vzz_1e21_V_per_m2": -3.69, "asymmetry": 0.33, "isotope": "105Pd", "quadrupole_coupling_size_MHz": 58.9, "highest_NQR_line_MHz": 17.3}, "Ge": {"Vzz_1e21_V_per_m2": 6.33, "asymmetry": 0.71, "Vzz_axis": "at 90° to its shortest bond (to Pd)", "isotope": "73Ge", "quadrupole_coupling_size_MHz": 30.0, "highest_NQR_line_MHz": 4.79}, "Te": {"Vzz_1e21_V_per_m2": 5.48, "asymmetry": 0.77}}}, "ground_state": {"method": "r²SCAN", "program": "our DFT code", "energy_above_hull_meV_per_atom": 26, "magnetic_order": "none"}, "notes_on_the_results": {"notes": ["By Löwdin's projections, Ge's p orbital along the axis of Vzz holds 0.90 electrons, and the two across it 0.96 each on average. These counts move charge from anions to cations, so they compare only between sites with like neighbours, and to about 0.03 electron. In our tests an imbalance of under 0.2 electron followed the gradient poorly.", "The gradient at Pd1, Pd2, Pd3 and Pd4 is what is left of large parts that cancel. In our repeats of gradients over 0.3 × 10²¹ V/m² that passed our other checks, our DFT code's and VASP's sizes differed by over a quarter at 3 of 36 sites of Pd and 12 of 55 of Pt.", "At Pd1, Pd2, Pd3, Pd4 and Te, a coarser mesh of k-points may change the gradient by up to a quarter, or by 0.04 × 10²¹ V/m² where it is small.", "Where the asymmetry is near 1, Vzz's sign and axis say little.", "The remaining notes are on the crystal's structure and ground state.", "Another structure of this formula, one from the Materials Project in space group R3c, lies 19 meV per atom below the crystal."]}, "run_times": {"this_property": ["Our DFT code, r²SCAN single point with electric field gradients, 2 runs (11 atoms): 18 s (480 k-points) and 29 s (1,024 k-points) on 16 vCPUs (AMD EPYC).", "Our DFT code, r²SCAN single point (11 atoms, 480 k-points): 22 s on 16 vCPUs (AMD EPYC).", "Together these used 18 vCPU-minutes."]}}